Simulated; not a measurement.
{"series": "Br on the dangling bonds in a stack of GeO₂ on Ge(001)", "what_changes": "the site", "about": "These values are gathered from the members' own records, and the series may have further members that aren't given here. A pair of members is compared in the methods that have both. The methods disagree on it if two put it in opposite orders, each by more than any stated margin, and it's otherwise too close to tell if one is within that margin. Signs are counted likewise. A percentage is null where the mean size is within the margin. Agreement between methods doesn't show that they're right.", "quantities": [{"quantity": "the binding energy against the free atoms or radicals, in eV, with the Fermi level at mid-gap in Ge", "methods_and_checks": ["Plane-wave PAW DFT, with waves that fade out about a cutoff of 510 eV and end at 561, the one k-point (¼, ¼, ¼) and 0.01 eV of Gaussian smearing. The meta-GGA r²SCAN and the screened hybrid HSE06 each relaxed all the atoms, at a fixed lattice. The learned potential PET-MAD proposed the forms. Each defect is in its lowest held charge, and a group such as OH is whole unless a note says otherwise. A layer's band edges are calculated apart, in the same functional on a k-mesh, and lined up by the potential at its inner atoms. They are the bulk material's, and lack a thin layer's confinement, though a monolayer's are those of the lone sheet. A crystal's have r²SCAN's shift from spin–orbit coupling, which nothing else has, and a glass's lie in the tails of its bands. Against 10 measured activation energies of H₂'s reaction with dangling bonds and of the H's loss, with zero-point terms, HSE06 was 0.35 eV off on average (16% of their size). That missed our marks, but beat predicting no change between like cases. The others' mean misses were: HISS 0.36 eV (17%), r²SCAN 0.39 eV (18%). At the Si and Ge of a channel, its barriers counted from H₂ in the gas were on average 0.33 eV too low (21%), and its energies to free an H atom 0.48 eV too high (18%). Some of the measured barriers count from H₂ dissolved in the oxide, which could move that first error by 0.1 eV (6%) either way. Those are all in Si, SiGe, SiC or SiO₂, and no other material's, passivant's or step's energy was checked. r²SCAN's anharmonic X–H stretches were on average 2.6% from 12 measured ones, some of them on free surfaces. That failed our check, as it did no better between like cases than predicting no change. Against 10 measured levels of dangling bonds at Si and SiC under SiO₂, HSE06 was 0.58 eV off on average (28% of the gap). That failed our check, as it did no better between like cases than predicting no change. On Si its +1/0 levels were on average 0.31 eV too low (28%), and its 0/−1 levels 0.13 eV too high (12%). On SiC those of a C adatom over a second-layer C, which may not be the measured centre, were 2.01 eV too high (62%). Against 46 measured levels of main-group defects in bulk crystals, placed in the middle of such stacks' channels, HSE06 gave a value for 43, and was 0.13 eV off on average (7% of the gap). That missed our marks, but beat predicting no change between like cases. Against 24 measured levels of transition metals placed likewise, HSE06 was 0.18 eV off on average (13% of the gap). That passed our check. Against 9 measured levels in insulators, which are less surely assigned, HSE06 gave a value for 7, and was 0.54 eV off on average (8% of the insulator's calculated gap), mostly too low. That missed our marks, but beat predicting no change between like cases. Against 36 measured valence offsets at insulators, HSE06 was 0.73 eV off on average (36% of their size), mostly too low. That missed our marks, but beat predicting no change between like cases. HSE06's isotropic hyperfine couplings were a median of 22% from 9 measured ones. That missed our marks, but beat predicting no change between like cases. For GeO₂ on Ge(001), the HSE06 barrier for holes from Ge into amorphous GeO₂, as a mean over its interfaces, is 0.64 eV (16%) under the median of 3 laboratories' measurements, which span 0.9 eV. "], "members": [{"member": "a dangling bond on Ge, backed by three Ge, at H102, 1.4 Å into the Ge from interface 2, Ge(001) under GeO₂", "note": "At mid-gap HSE06 has the charge −1 when bare, and 0 with the passivant. The stack was built round an H atom at this site, so a larger passivant may have less room than one that was there as the insulator grew.", "HSE06": 1.17, "HISS": 1.38, "r²SCAN": 1.38}, {"member": "a dangling bond on Ge, backed by three O, at H104, 3.6 Å into the amorphous GeO₂ from interface 2, Ge(001) under GeO₂", "note": "The stack was built round an H atom at this site, so a larger passivant may have less room than one that was there as the insulator grew. Bare: In r²SCAN charge 0 lies 0.48 eV lower, by its relaxation alone, once the defect has moved to a site nearby, which isn't counted here.", "HSE06": 2.59, "HISS": 2.78, "r²SCAN": 2.76}, {"member": "a dangling bond on Ge, backed by two Ge and one O, at H99, 0.8 Å into the Ge from interface 1, Ge(001) under GeO₂", "note": "At mid-gap HSE06 has the charge −1 when bare, and 0 with the passivant. The stack was built round an H atom at this site, so a larger passivant may have less room than one that was there as the insulator grew.", "HSE06": 1.76, "HISS": 1.95, "r²SCAN": 2.01}], "agreement": {"margin": 0.05, "all methods": {"on_each_member's_sign": {"agree": 3, "disagree": 0}, "on_each_pair's_order": {"agree": 3, "disagree": 0}}, "HISS against HSE06": {"on_each_member's_sign": {"agree": 3, "disagree": 0}, "on_each_pair's_order": {"agree": 3, "disagree": 0}, "mean_difference": 0.197, "mean_absolute_difference_as_percent_of_the_mean_size": 10.7, "mean_absolute_difference_in_changes_between_members_as_percent_of_their_mean_size": 1.4}, "r²SCAN against HSE06": {"on_each_member's_sign": {"agree": 3, "disagree": 0}, "on_each_pair's_order": {"agree": 3, "disagree": 0}, "mean_difference": 0.21, "mean_absolute_difference_as_percent_of_the_mean_size": 11.4, "mean_absolute_difference_in_changes_between_members_as_percent_of_their_mean_size": 5.6}}}, {"quantity": "the energy that passivation takes up, in eV, with atoms exchanged with their elements and the Fermi level at mid-gap in Ge", "methods_and_checks": ["Plane-wave PAW DFT, with waves that fade out about a cutoff of 510 eV and end at 561, the one k-point (¼, ¼, ¼) and 0.01 eV of Gaussian smearing. The meta-GGA r²SCAN and the screened hybrid HSE06 each relaxed all the atoms, at a fixed lattice. The learned potential PET-MAD proposed the forms. Each defect is in its lowest held charge, and a group such as OH is whole unless a note says otherwise. A layer's band edges are calculated apart, in the same functional on a k-mesh, and lined up by the potential at its inner atoms. They are the bulk material's, and lack a thin layer's confinement, though a monolayer's are those of the lone sheet. A crystal's have r²SCAN's shift from spin–orbit coupling, which nothing else has, and a glass's lie in the tails of its bands. Against 10 measured activation energies of H₂'s reaction with dangling bonds and of the H's loss, with zero-point terms, HSE06 was 0.35 eV off on average (16% of their size). That missed our marks, but beat predicting no change between like cases. The others' mean misses were: HISS 0.36 eV (17%), r²SCAN 0.39 eV (18%). At the Si and Ge of a channel, its barriers counted from H₂ in the gas were on average 0.33 eV too low (21%), and its energies to free an H atom 0.48 eV too high (18%). Some of the measured barriers count from H₂ dissolved in the oxide, which could move that first error by 0.1 eV (6%) either way. Those are all in Si, SiGe, SiC or SiO₂, and no other material's, passivant's or step's energy was checked. r²SCAN's anharmonic X–H stretches were on average 2.6% from 12 measured ones, some of them on free surfaces. That failed our check, as it did no better between like cases than predicting no change. Against 10 measured levels of dangling bonds at Si and SiC under SiO₂, HSE06 was 0.58 eV off on average (28% of the gap). That failed our check, as it did no better between like cases than predicting no change. On Si its +1/0 levels were on average 0.31 eV too low (28%), and its 0/−1 levels 0.13 eV too high (12%). On SiC those of a C adatom over a second-layer C, which may not be the measured centre, were 2.01 eV too high (62%). Against 46 measured levels of main-group defects in bulk crystals, placed in the middle of such stacks' channels, HSE06 gave a value for 43, and was 0.13 eV off on average (7% of the gap). That missed our marks, but beat predicting no change between like cases. Against 24 measured levels of transition metals placed likewise, HSE06 was 0.18 eV off on average (13% of the gap). That passed our check. Against 9 measured levels in insulators, which are less surely assigned, HSE06 gave a value for 7, and was 0.54 eV off on average (8% of the insulator's calculated gap), mostly too low. That missed our marks, but beat predicting no change between like cases. Against 36 measured valence offsets at insulators, HSE06 was 0.73 eV off on average (36% of their size), mostly too low. That missed our marks, but beat predicting no change between like cases. HSE06's isotropic hyperfine couplings were a median of 22% from 9 measured ones. That missed our marks, but beat predicting no change between like cases. For GeO₂ on Ge(001), the HSE06 barrier for holes from Ge into amorphous GeO₂, as a mean over its interfaces, is 0.64 eV (16%) under the median of 3 laboratories' measurements, which span 0.9 eV. "], "members": [{"member": "a dangling bond on Ge, backed by three Ge, at H102, 1.4 Å into the Ge from interface 2, Ge(001) under GeO₂", "note": "At mid-gap HSE06 has the charge −1 when bare, and 0 with the passivant. The stack was built round an H atom at this site, so a larger passivant may have less room than one that was there as the insulator grew.", "HSE06": -0.04, "HISS": -0.32, "r²SCAN": -0.23}, {"member": "a dangling bond on Ge, backed by three O, at H104, 3.6 Å into the amorphous GeO₂ from interface 2, Ge(001) under GeO₂", "note": "The stack was built round an H atom at this site, so a larger passivant may have less room than one that was there as the insulator grew. Bare: In r²SCAN charge 0 lies 0.48 eV lower, by its relaxation alone, once the defect has moved to a site nearby, which isn't counted here.", "HSE06": -1.45, "HISS": -1.72, "r²SCAN": -1.61}, {"member": "a dangling bond on Ge, backed by two Ge and one O, at H99, 0.8 Å into the Ge from interface 1, Ge(001) under GeO₂", "note": "At mid-gap HSE06 has the charge −1 when bare, and 0 with the passivant. The stack was built round an H atom at this site, so a larger passivant may have less room than one that was there as the insulator grew.", "HSE06": -0.62, "HISS": -0.89, "r²SCAN": -0.86}], "agreement": {"margin": 0.05, "all methods": {"on_each_member's_sign": {"agree": 2, "disagree": 0, "too_close_to_tell": 1}, "on_each_pair's_order": {"agree": 3, "disagree": 0}}, "HISS against HSE06": {"on_each_member's_sign": {"agree": 2, "disagree": 0, "too_close_to_tell": 1}, "on_each_pair's_order": {"agree": 3, "disagree": 0}, "mean_difference": -0.273, "mean_absolute_difference_as_percent_of_the_mean_size": 38.9, "mean_absolute_difference_in_changes_between_members_as_percent_of_their_mean_size": 0.7}, "r²SCAN against HSE06": {"on_each_member's_sign": {"agree": 2, "disagree": 0, "too_close_to_tell": 1}, "on_each_pair's_order": {"agree": 3, "disagree": 0}, "mean_difference": -0.197, "mean_absolute_difference_as_percent_of_the_mean_size": 28.0, "mean_absolute_difference_in_changes_between_members_as_percent_of_their_mean_size": 5.7}}}]}